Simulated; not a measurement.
{"formula": "PtHg4", "space_group": "Im-3m", "property": "Seebeck coefficient against doping and temperature", "of": {"carriers": "electrons"}, "method": {"name": "Boltzmann equation at a constant relaxation time, on r²SCAN's bands with spin–orbit coupling", "program": "The DFT code and BoltzTraP2 26.3.1", "known_error": "In our tests on six undoped semimetals at 300 K, it had the wrong sign in four, and missed the measured coefficients by 9 to 177 μV/K. In later tests with the DFT code on ScAs and WSi₂, whose bands overlap by over 1 eV, it had the right signs, and missed their small coefficients by up to 7 μV/K. Our only test on a doped crystal whose bands overlap by over 0.1 eV in r²SCAN was Cu₃SbSe₄, which is really a semiconductor, and there it missed measured coefficients by up to 340 μV/K."}, "notes": ["BoltzTraP2 interpolated the bands from 581 k-points that symmetry leaves distinct, and misses further points near the edges by about 1 meV.", "Each mass is that of one parabolic band with as many electrons and the same conductivity or Seebeck coefficient. Those are of the electrons alone, and count the undoped crystal's own among them.", "While one sign of carrier conducts, the coefficient depends on how the relaxation time changes with energy, and not on its length. The second set of values has scattering in proportion to the density of states, which in doped crystals missed measurements by more, nearly always falling short, and sometimes had the wrong sign. Among undoped semimetals it had the measured sign in CoSi, NbP, NbAs, TaAs and ScAs, but on r²SCAN's bands not in Fe₂VAl.", "Doping only moves the Fermi level in the static crystal's bands, which is crude at 10²¹ per cm³. Phonon drag and polarons are left out, and whether the crystal can be so doped or so heated isn't calculated."], "caution": "Some of these results are doubtful; see the notes after them.", "structure": {"cell": {"a": 6.284}, "sites": [["Pt", "2a", 0, 0, 0], ["Hg", "8c", 0.25, 0.25, 0.25]], "relaxed_in": "r²SCAN", "starting_structure": "a measured one from the Crystallography Open Database"}, "values": {"net_doping_per_cm3": [1e+18, 1e+19, 1e+20, 1e+21], "seebeck_coefficient_microvolt_per_K": {"300 K": [18, 18, 19, 17], "600 K": [32, 32, 33, 18], "900 K": [39, 39, 39, 16]}, "seebeck_coefficient_with_scattering_by_density_of_states_microvolt_per_K": {"300 K": [3, 3, 4, -7], "600 K": [6, 6, 5, -17], "900 K": [3, 3, 2, -22]}, "conductivity_over_relaxation_time_1e18_per_ohm_m_s": {"300 K": [160, 160, 150, 110], "600 K": [160, 160, 150, 110], "900 K": [160, 160, 150, 120]}, "undoped_seebeck_coefficient_microvolt_per_K": {"300 K": 18, "600 K": 32, "900 K": 39}, "undoped_seebeck_coefficient_with_scattering_by_density_of_states_microvolt_per_K": {"300 K": 3, "600 K": 6, "900 K": 3}, "undoped_conductivity_over_relaxation_time_1e18_per_ohm_m_s": {"300 K": 160, "600 K": 160, "900 K": 160}, "undoped_carriers_of_each_sign_per_cm3": {"300 K": 6.1e+20, "600 K": 6.5e+20, "900 K": 7e+20}, "fermi_level_above_the_conduction_band_bottom_eV": {"300 K": [0.3, 0.3, 0.31, 0.45], "600 K": [0.31, 0.31, 0.32, 0.46], "900 K": [0.32, 0.32, 0.33, 0.47]}, "conductivity_mass_in_electron_masses": {"300 K": [0.42, 0.42, 0.42, 0.41], "600 K": [0.42, 0.42, 0.42, 0.41], "900 K": [0.42, 0.42, 0.42, 0.41]}, "seebeck_mass_in_electron_masses": {"300 K": [0.86, 0.86, 0.86, 0.86], "600 K": [0.86, 0.86, 0.86, 0.87], "900 K": [0.86, 0.86, 0.86, 0.86]}, "overlap_of_these_bands_eV": 0.5}, "ground_state": {"method": "r²SCAN", "program": "dft", "energy_above_hull_meV_per_atom": 0, "magnetic_order": "none"}, "notes_on_the_results": {"notes": ["The undoped crystal's own electrons and holes change the coefficient by 10 μV/K or more up to 10²¹ per cm³ at 300 K, up to 10²¹ at 600 K and up to 10²¹ at 900 K, and the second set's often at heavier doping and lower temperature too. Those values, of which some even have their sign reversed, hang on the overlap, and on giving electrons and holes the same relaxation time. HSE06 gives these bands no gap.", "The bands have an overlap of 0.50 eV, against an overlap of 0.66 eV without spin–orbit coupling. A narrow gap or an overlap can change much with the method, and these results with it.", "Within 0.3 eV of their bottom, the conduction bands have minima at H (one valley, shared by 2 bands). Valleys with a barrier of under 15 meV between them count as one.", "If the real crystal has a gap, even HSE06 may leave it too narrow or closed, since the structure was relaxed without one, which can move the bonds that set it.", "The undoped values hang on the overlap, and the coefficient above all on the assumption that electrons and holes have the same relaxation time.", "No doping that was calculated gives the coefficient the carriers' own sign, so they have no power factor."]}, "run_times": {"this_property": ["r²SCAN+SOC single point with band energies (5 atoms, 8×8×8 k-mesh, bands at 20 k-points): 23 s on 4 vCPUs (Intel Xeon).", "r²SCAN+SOC single point with band energies, 3 runs (5 atoms, 8×8×8 k-mesh): from 16 s (bands at 104 k-points) to 34 s (bands at 243 k-points) on 16 vCPUs (Intel Xeon), summing to 80 s.", "BoltzTraP2, band interpolation and Boltzmann transport (5 atoms, 5 bands, 581 irreducible k-points): 17 s on 4 vCPUs (AMD EPYC).", "BoltzTraP2, band interpolation and search for valleys (5 atoms, 5 bands, 581 irreducible k-points): 16 s on 4 vCPUs (AMD EPYC).", "Together these used 25 vCPU-minutes."]}}